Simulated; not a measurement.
{"material": "amorphous Al₄₅Sr₃₃Hf₂₂ oxide", "nominal_atomic_percent": {"Al": 18.4, "Hf": 9.0, "O": 59.1, "Sr": 13.5}, "how_its_cells_were_made": "The learned potential PET-MAD-S 1.6 cooled 6 melts of about 98 atoms (starting temperature 3800 to 4400 K) at 84 to 97 K/ps, with its pressure corrected to DFT's, to 45% of their starting temperature, and then to 300 K in a few ps. VASP, in r²SCAN+rVV10 without spin, then relaxed each glass's atoms and volume at 0 K. Springs kept the hot anions from pairing. So fast a quench leaves more disorder than a real glass has, and the composition may really crystallise or unmix.", "cell": "Number 4 of 6. One cell's values scatter about the glass's.", "atoms_in_the_cell": {"Al": 18, "Hf": 9, "O": 58, "Sr": 13}, "structure": {"method": "A learned potential's quench, last relaxed in r²SCAN+rVV10 by our DFT code.", "cubic_cell_side_angstrom": 11.129, "positions_angstrom": {"Al": [[1.63, 3.84, 3.12], [6.21, 9.68, 10.81], [6.05, 6.87, 1.22], [8.6, 7.86, 10.64], [5.57, 9.72, 7.88], [2.11, 6.23, 9.84], [8.39, 2.59, 7.54], [4.93, 8.86, 3.35], [1.53, 5.02, 7.05], [0.04, 7.17, 0.56], [8.2, 8.63, 5.94], [0.19, 1.33, 9.17], [1.54, 2.81, 0.28], [6.26, 6.34, 4.46], [2.14, 0.92, 2.58], [3.7, 4.88, 1.16], [5.55, 1.5, 8.04], [10.34, 7.24, 8.21]], "Hf": [[7.57, 3.26, 3.83], [1.76, 9.53, 8.69], [10.03, 4.35, 2.2], [4.01, 3.73, 9.02], [10.76, 10.12, 4.1], [3.72, 7.59, 6.44], [5.72, 0.84, 2.59], [0.39, 10.21, 0.85], [3.24, 8.34, 0.28]], "O": [[7.19, 9.52, 7.08], [5.93, 10.26, 3.63], [7.75, 9.29, 10.13], [3.85, 0.97, 2.2], [2.64, 9.3, 6.97], [5.35, 8.18, 0.22], [7.71, 6.98, 0.73], [5.2, 2.16, 9.66], [9.42, 7.88, 6.89], [9.98, 10.46, 2.17], [5.93, 1.94, 4.3], [8.02, 4.03, 8.42], [5.16, 6.19, 5.84], [11.02, 8.19, 4.15], [6.24, 10.99, 0.85], [10.52, 6.3, 1.87], [0.36, 0.17, 5.44], [2.69, 7.81, 9.39], [2.45, 5.05, 8.62], [5.29, 5.03, 9.3], [9.97, 1.85, 8.09], [9.01, 6.8, 9.32], [1.5, 0.41, 8.44], [7.66, 7.22, 5.05], [0.83, 2.79, 9.86], [8.63, 5.05, 3.44], [3.95, 8.4, 4.69], [1.7, 3.4, 6.47], [8.83, 9.85, 4.81], [11.12, 8.76, 8.66], [2.94, 6.25, 0.31], [9.46, 2.54, 3.12], [9.22, 3.69, 0.49], [5.09, 8.06, 7.79], [1.95, 2.22, 3.74], [10.06, 8.52, 0.29], [2.27, 10.01, 10.71], [10.62, 0.2, 10.42], [8.35, 2.74, 5.74], [1.3, 8.26, 1.13], [5.19, 10.25, 9.53], [2.31, 6.21, 6.0], [0.86, 3.76, 1.53], [6.19, 4.66, 4.04], [5.38, 5.29, 1.1], [1.32, 10.52, 2.79], [4.53, 2.8, 7.3], [11.08, 5.76, 7.49], [3.7, 8.83, 2.13], [6.95, 2.38, 1.97], [3.22, 3.49, 0.04], [3.07, 4.79, 2.82], [0.31, 4.58, 3.95], [4.97, 0.09, 7.11], [7.28, 1.27, 7.89], [1.5, 1.17, 0.94], [5.96, 7.4, 2.97], [0.44, 6.28, 10.25]], "Sr": [[8.92, 1.26, 1.08], [9.12, 10.4, 8.47], [10.86, 2.48, 5.32], [6.83, 6.21, 7.86], [4.18, 3.93, 5.12], [6.86, 3.85, 10.89], [7.06, 0.32, 5.57], [10.08, 6.15, 5.2], [2.6, 0.77, 6.3], [10.14, 4.41, 9.49], [1.98, 7.29, 3.42], [3.87, 0.69, 10.91], [8.78, 7.95, 2.71]]}}, "density": {"method": "The volume that VASP's r²SCAN+rVV10 gave after the learned potential's quench.", "known_error": "It was 4% from the measured density (root mean square) in 45 oxide glasses and dense films.", "g_per_cm3": 5.01}, "thermal_conductivity": {"method": "Calculated by the harmonic theory of Allen and Feldman, in r²SCAN+rVV10 without spin, by our plane-wave PAW DFT code. That relaxed the cell's atoms again at its volume, to 0.003 eV/Å, and found its force constants by perturbation theory, at 500 eV and Γ. They were interpolated to 4×4×4 wavevectors, with the long-ranged forces of the Born charges. A mode's diffusivity sums its couplings to the others by the heat flux, and we gave that sum's delta function a Gaussian's standard deviation of 1.2 meV, which is four spacings of the lower half of the modes. The modes have Bose–Einstein statistics, and the structure is frozen at every temperature. Anharmonicity, the long free paths of sound waves, any electrons' heat and a film's interfaces are left out.", "known_error": "It usually reads low, and it failed its check on films. For about 55 bulk oxide glasses at room temperature, it gave a median 0.8 of the measured value, and 0.65 to 1.1 for eight in ten. About a quarter of those were measured as diffusivities, which we multiplied by our own heat capacities. For 19 oxide and nitride films the median was 0.8 too, but that range was 0.5 to 1.6, and it predicted the changes between one laboratory's films no better than assuming none. In–Zn and In–Ga–Zn oxides read 0.45 to 0.75, and no oxide of Hf or Zr could be checked. Other temperatures are nearly unchecked, and the cold values can be much lower still, as Si₃N₄'s was at 100 K.", "at_300_k_w_per_m_k": 0.697, "along_x_y_and_z_at_300_k_w_per_m_k": [0.729, 0.664, 0.698], "by_temperature_w_per_m_k": {"100 K": 0.362, "150 K": 0.492, "200 K": 0.583, "250 K": 0.649, "300 K": 0.697, "400 K": 0.758, "500 K": 0.794, "600 K": 0.815}}, "dielectric_response": {"method": "Perturbation theory in r²SCAN+rVV10 by our DFT code, on a shifted 2×2×2 mesh, with the ions' part from the harmonic modes at Γ. One soft mode can dominate that part in a cell.", "known_error": "These weren't themselves checked against measurements. In 356 oxide cells both constants were a median 2% above those of a method in VASP, whose static constant erred by about 25% against measured oxides. That one was 1.6 to 1.8 times too high for five of nine films with much La or Zr, and only 0.4 to 0.6 of the four highest measured constants, those of Nb₂O₅, SrTa₂O₆, LaLuO₃ and a bismuth borate.", "electronic_dielectric_constant": 3.13, "static_dielectric_constant": 11.9, "mean_born_charges_e": {"Al": 2.64, "Hf": 4.2, "O": -2.03, "Sr": 2.47}}, "run_times": ["r²SCAN+rVV10 relaxation, perturbation theory with a field and Allen–Feldman sums in our DFT code (98 atoms): 634 s on 16 vCPUs (AMD EPYC)."]}